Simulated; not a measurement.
{"material": "amorphous Zr₀.₉Ba₀.₁O₁.₃₈N₀.₃₅ on GaN", "family": "amorphous insulators on GaN and silicon carbide", "design": {"channel": "GaN", "host": "Zr", "guest": "Ba", "share": 0.1, "nitrogen": 0.2}, "what": "band alignment of amorphous Zr₀.₉Ba₀.₁O₁.₃₈N₀.₃₅ on GaN(0001)", "method": "The line-up is the mean of 10 stacks in r²SCAN, and the insulator's edges are the median of 6 vibrating cells in dielectric-dependent PBE0. All were quenched with the learned potential PET-MAD. The channel's edges are HSE06's, with spin–orbit coupling. The code is our DFT code, but for the channel's lattice and spin–orbit shift and the permittivity, which are VASP's. The interfaces are abrupt, with no interlayer. A stack has a gap if r²SCAN gives it over 0.3 eV at its one k-point. The others are averaged in, and the barriers are unsound if they are the majority. The optical permittivity is from r²SCAN in VASP.", "check_against_measurements": {"summary": "Barriers for holes were compared with 18 photoemission values from three groups, mostly of simple oxides on GaN. A change of insulator within one group's values was 0.63 eV off, against 1.03 eV for predicting no change, but among the metal oxides alone it was hardly better than predicting no change. Barriers for electrons failed the same check (1.6 eV off, no better than no change), and oxynitrides, the interface's own dipole and the other properties are unchecked.", "properties": {"barrier for holes": {"bar": "missed, with an error in a change of 0.63 eV, where 0.5 was allowed and predicting no change gives 1.03", "least_change_taken_as_resolved": "0.65 eV"}}, "failed": {"barrier for electrons": "an error in a change of 1.63 eV, against a bar of 0.50 and 1.60 for predicting no change"}}, "known_limit": "Against 12 measured cases on GaN and SiC, ten of this method's conduction edges were within about 0.8 eV, as often high as low. MgO's was about 3 eV too low, and that of an oxide of Al and Ti 1.5 eV too high. So a change in the barrier for electrons between insulators was no better than predicting none.", "caveats": ["By our own rule, a cell is partly crystallised if its cations' strongest Bragg peak is over half a perfect crystal's. Glassy ones have 0.15 to 0.4 of it, and some lie between.", "The hybrid's gaps of these glasses can miss those of real films by about 2 eV either way. Silica's is 9.9 eV against a measured 8.9 (Afanas'ev and Stesmans, 2000), and MgO's barriers on GaN are 2.3 eV for holes and 0.1 for electrons, against a measured 1.2 and 2.8 (Supardan and colleagues, 2019)."], "against_photoemission": "This very pair wasn't compared. In the check's ZrO₂ on GaN, the insulator's conduction edge over the channel's valence edge is 0.32 eV below one group's measured value, and the barrier for holes is 0.75 eV above one group's measured value. Nitrogen moves the valence edge, and this design may miss by another amount.", "percent_of_stacks_with_a_gap": 100.0, "channel_gap_ev": 3.154, "values": {"electron_barrier_ev": 1.191, "hole_barrier_ev": 0.182, "insulator_gap_ev": 4.527, "density_g_cm3": 5.201, "optical_permittivity": 4.758}, "standard_errors_of_sampling": {"electron_barrier_ev": 0.104, "hole_barrier_ev": 0.108, "insulator_gap_ev": 0.089, "density_g_cm3": 0.082, "optical_permittivity": 0.076}, "partly_crystallised_but_counted_with_the_rest": {"stacks": "0 of 10", "cells_of_the_glass": "1 of 6"}, "definitions": "The barrier for holes is the channel's valence edge less the insulator's, and that for electrons is the insulator's conduction edge less the channel's. By our own rule, the glass's valence edge passes over one filled level for every 20 anions, which in oxides usually puts it 0.2 to 0.7 eV under the highest, and with nitrogen can put it further. Its conduction edge passes over up to as many empty levels that are spread over fewer than ten atoms.", "run_times": ["r²SCAN and HSE06 on the channel's crystal in our DFT code (4 atoms): 11 s on 16 vCPUs (Intel Xeon).", "melt, quench and vibrations of the glass with PET-MAD, 6 runs (101 atoms): 837 to 1,061 s each on 4 vCPUs (Intel Xeon).", "r²SCAN relaxation of the glass in our DFT code, 6 runs (101 atoms): 214 to 710 s each on 16 vCPUs (Intel Xeon).", "levels of the glass in our DFT code, once with HSE06 and twice with dielectric-dependent PBE0, 6 runs (101 atoms): 365 to 1,141 s each on 16 vCPUs (Intel Xeon).", "melt and quench of the insulator on the channel with PET-MAD, 10 runs (285 atoms): 1,297 to 2,014 s each on 16 vCPUs (AMD EPYC).", "r²SCAN relaxation of the stack in our DFT code, 10 runs (375 atoms): 410 to 1,495 s each on 16 vCPUs (Intel Xeon)."]}